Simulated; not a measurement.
{"formula": "Li2CaMoCl8", "space_group": "P-1", "property": "refractive index and optical absorption", "method": {"name": "r²SCAN+U+rVV10 by independent particles, moved to HSE06's gap, without excitons, local fields, phonons or spin–orbit coupling", "program": "dft", "known_error": "We have no test on magnets, and in our tests on 54 other crystals with direct gaps over 1.2 eV, it missed the refractive index measured below the gap by 3% on average."}, "notes": ["In a magnet one shift for all transitions is crude, and those within an ion's own shell, which colour many such crystals, are missing.", "The onsets share the error of HSE06's gap. In our one test on a magnet of a 4d or 5d metal HSE06's gap was about 2 eV wider than the measured one, and in 44 magnetic insulators of 3d metals it missed by 0.7 eV on average.", "The remaining notes are on the crystal's structure and ground state.", "r²SCAN+U+rVV10 can choose the wrong magnetic order, or give one to a crystal that really has none."], "caution": "The crystal's structure or ground state is in some doubt; see the notes after the results.", "values": {"refractive_index_at_long_wavelengths": 1.91, "electronic_permittivity": 3.66, "refractive_index_at_589_nm": 2.07, "refractive_index_at_589_nm_by_polarisation": {"at 46° from c": 1.87, "at 26° from a": 2.07, "at 27° from b": 2.28}, "birefringence_at_long_wavelengths": 0.166, "birefringence_at_589_nm": 0.406, "abbe_number": null, "onset_of_direct_absorption_at_1_per_μm_eV": 1.74, "onset_above_band_gap_eV": 0.0, "onset_of_direct_absorption_at_10_per_μm_eV": 3.82, "direct_absorption_at_589_nm_per_μm": 3.5, "efficiency_of_an_ideal_solar_cell_0.5_μm_thick_by_direct_absorption_percent": 25.4}, "structure": {"cell": {"a": 6.226, "b": 6.332, "c": 7.81, "alpha": 71.91, "beta": 89.01, "gamma": 78.59}, "sites": [["Li", "2i", 0.4545, 0.3474, 0.1854], ["Ca", "1a", 0, 0, 0], ["Mo", "1b", 0, 0, 0.5], ["Cl", "2i", 0.0893, 0.2586, 0.2114], ["Cl", "2i", 0.1222, 0.2242, 0.6586], ["Cl", "2i", 0.3569, 0.7755, 0.5277], ["Cl", "2i", 0.401, 0.7398, 0.0665]], "relaxed_in": "r²SCAN+U+rVV10 (U = 2.7 eV on Mo)", "starting_structure": "a calculated one from the Alexandria database"}, "ground_state": {"method": "r²SCAN+U+rVV10", "program": "dft", "energy_above_hull_meV_per_atom": 40, "magnetic_order": "antiferromagnetic", "kind_of_order_is_decided_in_this_method": false}, "notes_on_the_results": {"notes": ["Every transition is moved up by 0.34 eV, which makes the least direct gap 1.74 eV, as in HSE06. That is also its band gap.", "The transition across r²SCAN+U+rVV10's least direct gap is forbidden or nearly so: its Kane energy 2|p|²/m is under 0.01 eV. No transition at that point up to 3.0 eV higher has a mean Kane energy of 1 eV.", "Some polarisation reaches 1 per μm at 1.74 eV, and at 2.71 eV all of them do, a spread of 0.96 eV. The first polarisation lies at 8° from a and the last at 48° from b, 72° apart. In between, the strongest absorption falls back to 0.65 per μm, at 1.96 eV.", "Up to 9 eV, the mean ε₂, smoothed by 0.1 eV, has 5 peaks, of which the lowest in energy and the most prominent are 1.2 at 2.5 eV, 2.4 at 5.5 eV, 2.6 at 7.1 eV and 3.0 at 7.7 eV.", "Light of 589 nm lies above the direct gap, so the index there is the real part of a complex one, which we haven't tested and which can change fast with the wavelength. The mean index doesn't rise from 656 nm to 486, where it is 1.95 and 1.91, so it has no Abbe number.", "The mean indices, the absorption, its onsets and the efficiency are from n and k averaged over the three principal polarisations, whose permittivities are the eigenvalues of the complex tensor. The electronic permittivity is the mean of those eigenvalues in the static limit, and so needn't be the mean index squared. At 589 nm the three polarisations have indices of 1.89, 2.07 and 2.27, and coefficients 4πk/λ of 0.45, 3.4 and 6.5 per μm. The onsets that are given for single polarisations are for linear ones, which needn't be these. Where the polarisations differ much, a real film or powder can be far from their mean, depending on its grains' size and orientation.", "Sunlight (AM1.5G) offers 21.2 mA/cm² above the band gap of 1.74 eV, of which a film 500 nm thick on a mirror, with no reflection at its front, absorbs 19.1. With only the radiative loss of a perfect absorber with that gap, a film's efficiency would be 25.4%.", "The remaining notes are on the crystal's structure and ground state.", "The magnetic order is undecided, since the lowest states are too close to rank with confidence.", "The gap depends on the order: in r²SCAN+U+rVV10 and on the same k-points, another state, with a net moment of 2.0 μB per formula unit, has a gap that is 0.07 eV narrower.", "The gap in r²SCAN+U+rVV10 may be too narrow, but a U on Mo or W can also open a gap in a crystal that is really a metal."]}, "run_times": {"this_property": ["HSE06 single point with band energies, 2 runs (24 atoms, 16 k-points, bands at 5 k-points, spin-polarised): 65 s to 2.0 min each on 32 vCPUs (Intel Xeon).", "PBEsol+U single point, 2 runs (24 atoms, 9 k-points, spin-polarised): 13 to 14 s each on 4 vCPUs (Intel Xeon).", "PBEsol+U search for the lowest filling of the orbitals (24 atoms, 9 k-points, spin-polarised, light settings): 1.9 min on 4 vCPUs (Intel Xeon).", "r²SCAN+U+rVV10 single point with independent-particle optics (24 atoms, 72 k-points, 36-point k-mesh for the optics, 212 bands, k·p interpolation between the k-points, spin-polarised): 53 s on 16 vCPUs (AMD EPYC).", "r²SCAN+U+rVV10 single point with independent-particle optics (24 atoms, 72 k-points, 1 k-point for the optics, 56 empty bands, spin-polarised): 75 s on 16 vCPUs (AMD EPYC).", "Together these used 2.4 vCPU-hours."]}}